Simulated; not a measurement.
{"formula": "Cu2ScO4", "space_group": "I4_1/a", "property": "refractive index and optical absorption", "method": {"name": "r²SCAN by independent particles, moved to HSE06's gap, without excitons, local fields, phonons or spin–orbit coupling", "program": "dft", "known_error": "We have no test on magnets, and in our tests on 54 other crystals with direct gaps over 1.2 eV, it missed the refractive index measured below the gap by 3% on average."}, "notes": ["HSE06 can hold up moments and open a false gap in a compound of more than divalent copper that is really a metal.", "The onsets share the error of HSE06's gap. In our tests on nine magnetic oxides of copper, HSE06's gap was always wider than the measured one, by 1.4 eV on average.", "The remaining notes are on the crystal's structure and ground state.", "r²SCAN can choose the wrong magnetic order, or give one to a crystal that really has none."], "caution": "Some of these results are doubtful; see the notes after them.", "values": {"refractive_index_at_long_wavelengths": 2.71, "electronic_permittivity": 7.34, "refractive_index_at_589_nm": 3.33, "refractive_index_at_589_nm_by_polarisation": {"across c": 3.09, "along c": 3.79}, "birefringence_at_long_wavelengths": 0.541, "birefringence_at_589_nm": 0.93, "abbe_number": null, "onset_of_direct_absorption_at_1_per_μm_eV": 1.77, "onset_above_band_gap_eV": 0.01, "onset_of_direct_absorption_at_10_per_μm_eV": 1.95, "direct_absorption_at_589_nm_per_μm": 23, "efficiency_of_an_ideal_solar_cell_0.5_μm_thick_by_direct_absorption_percent": 26.9}, "structure": {"origin_choice": 2, "cell": {"a": 5.435, "c": 9.365}, "sites": [["Cu", "8c", 0, 0, 0], ["Sc", "4b", 0, 0.25, 0.625], ["O", "16f", 0.1548, 0.0547, 0.8219]], "relaxed_in": "r²SCAN", "starting_structure": "a calculated one from the Alexandria database"}, "ground_state": {"method": "r²SCAN", "program": "dft", "energy_above_hull_meV_per_atom": 5, "magnetic_order": "antiferromagnetic"}, "notes_on_the_results": {"notes": ["Every transition is moved up by 1.41 eV, which makes the least direct gap 1.76 eV, as in HSE06. That is also its band gap.", "The transition across r²SCAN's least direct gap is weak: its Kane energy 2|p|²/m is 0.02 eV, as a mean over polarisations (0.03 across c and 0.00 along c). The first transition at that point whose mean Kane energy is 1 eV or more lies 3.05 eV higher.", "Some polarisation reaches 1 per μm at 1.76 eV, and at 1.88 eV all of them do, a spread of 0.12 eV. By axis, it is first reached at 1.76 eV across c and 1.80 eV along c.", "Up to 9 eV, the mean ε₂, smoothed, has peaks of 7.2 at 2.2 eV, 8.0 at 4.5 eV, 3.5 at 6.5 eV and 6.7 at 8.8 eV.", "Light of 589 nm lies above the direct gap, so the index there is the real part of a complex one, which we haven't tested and which can change fast with the wavelength. The mean index doesn't rise from 656 nm to 486, where it is 3.55 and 2.08, so it has no Abbe number.", "Sunlight (AM1.5G) offers 20.9 mA/cm² above the band gap of 1.76 eV, of which a film 500 nm thick on a mirror, with no reflection at its front, absorbs 20.1. With only the radiative loss of a perfect absorber with that gap, a film's efficiency would be 26.9%. That is as uncertain as the absorption near the edge.", "The shift exceeds the gap that it corrects, so the strength of the absorption near the edge is uncertain. Where that absorption is strong, the index is uncertain too, even at long wavelengths. In a magnet one shift for all transitions is crude, and those within an ion's own shell, which colour many such crystals, are missing. Its magnetic order, with its orbitals, has less symmetry than the given structure, and so adds to any difference between polarisations. Domains, or warmth, would average that part out.", "The order of its spins splits polarisations that the given structure makes alike, so the spread of the onsets is unsure, and the birefringence may owe something to that order.", "The remaining notes are on the crystal's structure and ground state.", "In its magnetic order, a distortion strains the crystal by up to 2.2% and shifts atoms by up to 0.04 Å, which is averaged out in the structure that is given.", "Without a U, the gap in r²SCAN of a compound with moments on an open d shell can be several times too narrow."]}, "run_times": {"this_property": ["HSE06 single point with band energies (28 atoms, 32 k-points, bands at 2 k-points, spin-polarised): 8.5 min on 16 vCPUs (AMD EPYC).", "r²SCAN single point with independent-particle optics, 2 runs (28 atoms, 500 k-points, spin-polarised): 5.5 min (1 k-point for the optics, 52 empty bands) and 49 min (88 empty bands) on 16 vCPUs (AMD EPYC).", "Together these used 17 vCPU-hours."]}}